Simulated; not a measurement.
{"formula": "MgRuSi", "space_group": "Pnma", "property": "Bader charges", "method": {"name": "r²SCAN, with Bader's analysis of the density", "program": "our DFT code", "known_error": "In our tests on over 100 crystals, our DFT code's and VASP's mean charges of an element differed by 0.01 e in the median, and by about 0.3 e at most, in perchlorates, where our DFT code's match a calculation with all the electrons."}, "notes": ["A Bader charge is not an oxidation state: in a salt it's usually smaller, and in an alloy it also counts how the atoms share the space.", "Our own script averages the atoms' charges, and gives any maximum of the density on a bond between two like atoms of a non-metal or metalloid to those atoms.", "Electrons between the atoms, as in an electride, count as an atom's unless the density has a maximum there."], "structure": {"cell": {"a": 6.685, "b": 3.978, "c": 6.909}, "sites": [["Mg", "4c", 0.0092, 0.25, 0.1681], ["Ru", "4c", 0.1551, 0.25, 0.5557], ["Si", "4c", 0.3003, 0.25, 0.8745]], "relaxed_in": "r²SCAN", "starting_structure": "a calculated one from the Open Quantum Materials Database"}, "values": {"mean_charges_e": {"Mg": 1.61, "Ru": -1.61, "Si": 0.0}, "mean_basin_volumes_Å3": {"Mg": 5.7, "Ru": 23.6, "Si": 16.5}}, "ground_state": {"method": "r²SCAN", "program": "our DFT code", "energy_above_hull_meV_per_atom": 0, "magnetic_order": "none"}, "run_times": {"this_property": ["Our DFT code, r²SCAN single point with Bader charges (12 atoms, 450 k-points): 42 s on 4 vCPUs (AMD EPYC)."]}}